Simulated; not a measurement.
{"formula": "As2Se3", "space_group": "P-3m1", "property": "lattice thermal conductivity", "of": {"temperature_K": 300}, "method": {"name": "harmonic phonons by finite displacements in r²SCAN+rVV10", "program": "Our DFT code for the forces and phonopy 4.13 for the interpolation, with our own scripts for the force constants and sums", "known_error": "In our tests of r²SCAN, 11 of 136 crystals with a measured structure had an imaginary mode, and in 7 crystals whose lowest mode was at 20i to 73i cm⁻¹, VASP's lay within 9 cm⁻¹ of it."}, "caution": "Some of these results are doubtful; see the notes after them.", "structure": {"cell": {"a": 3.764, "c": 9.514}, "sites": [["As", "2d", "1/3", "2/3", 0.1845], ["Se", "1a", 0, 0, 0], ["Se", "2d", "1/3", "2/3", 0.6623]], "relaxed_in": "r²SCAN+rVV10", "starting_structure": "a calculated one from the Alexandria database"}, "values": {"conductivity_W_per_m_K": null}, "ground_state": {"method": "r²SCAN+rVV10", "program": "our DFT code", "energy_above_hull_meV_per_atom": 39, "magnetic_order": "none"}, "notes_on_the_results": {"notes": ["No conductivity was calculated, since the Boltzmann equation needs every phonon to be real.", "There are imaginary modes at 2 of the 4 wavevectors that were calculated. The lowest calculated mode is 59i cm⁻¹ at M. It has 92% of its kinetic energy on As, and moves the atoms mostly along c. As moves furthest. So the crystal would distort at 0 K, unless zero-point motion prevents it. Heat can make such a structure stable, which harmonic phonons can't show.", "The remaining notes are on the crystal's structure and ground state.", "The crystal lies 39 meV per atom above another structure of this formula, a measured one (COD 9011471) in space group P2_1/c.", "At its size, the gap in r²SCAN+rVV10 is typically 20 to 40% too narrow, by our tests, and can be under half the real one."]}, "run_times": {"this_property": ["Our DFT code, r²SCAN+rVV10 single point (5 atoms, 576 k-points): 15 s on 4 vCPUs (AMD EPYC).", "Our DFT code, r²SCAN+rVV10 single point, 21 runs: from 14 s (5 atoms, 576 k-points) to 46 s (10 atoms, 288 k-points) on 16 vCPUs, summing to 8.2 min.", "Our DFT code, r²SCAN DFPT permittivity and Born charges with their ground state (5 atoms, 400 k-points, 1,536-point k-mesh for the density and further k-points of its own for the field's response): 82 s on 16 vCPUs (Intel Xeon).", "phonopy, phonon spectrum and thermal properties from given force constants (5 atoms): 2 s on 4 vCPUs (AMD EPYC).", "phonopy, phonon density of states from given force constants (5 atoms): 2 s on 4 vCPUs (AMD EPYC).", "Together these used 2.6 vCPU-hours."]}}